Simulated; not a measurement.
{"formula": "Nb4ZnGaC2", "space_group": "P-6m2", "property": "Bader charges", "method": {"name": "r²SCAN, with Bader's analysis of the density", "program": "our DFT code", "known_error": "In our tests on over 100 crystals, our DFT code's and VASP's mean charges of an element differed by 0.01 e in the median, and by about 0.3 e at most, in perchlorates, where our DFT code's match a calculation with all the electrons."}, "notes": ["A Bader charge is not an oxidation state: in a salt it's usually smaller, and in an alloy it also counts how the atoms share the space.", "Our own script averages the atoms' charges, and gives any maximum of the density on a bond between two like atoms of a non-metal or metalloid to those atoms.", "Electrons between the atoms, as in an electride, count as an atom's unless the density has a maximum there."], "structure": {"cell": {"a": 3.145, "c": 13.553}, "sites": [["Nb", "2g", 0, 0, 0.3399], ["Nb", "2h", "1/3", "2/3", 0.1622], ["Zn", "1a", 0, 0, 0], ["Ga", "1d", "1/3", "2/3", 0.5], ["C", "2i", "2/3", "1/3", 0.2493]], "relaxed_in": "r²SCAN", "starting_structure": "a calculated one, made by putting other elements into a structure from the Materials Project or the Crystallography Open Database and relaxing it with the learned potential PET-OMat"}, "values": {"mean_charges_e": {"Nb": 1.28, "Zn": -0.64, "Ga": -0.71, "C": -1.89}, "mean_basin_volumes_Å3": {"Nb": 13.9, "Zn": 18.8, "Ga": 19.5, "C": 11.1}}, "ground_state": {"method": "r²SCAN", "program": "our DFT code", "energy_above_hull_meV_per_atom": 45, "magnetic_order": "none"}, "run_times": {"this_property": ["Our DFT code, r²SCAN single point with Bader charges (8 atoms, 1,024 k-points): 27 s on 4 vCPUs (AMD EPYC)."]}}